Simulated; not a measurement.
{"formula": "Ni5GeP2", "space_group": "Immm", "property": "orbital make-up of the electronic states", "method": {"name": "r²SCAN, with Löwdin's projections of the states", "program": "our DFT code", "known_error": "In our tests on 61 crystals, our DFT code and VASP agreed within 0.05 eV on a centre and 1 point on a share nine times in ten, but another choice of orbitals often changes a share by 10 to 60% of itself, and typically moves a centre by 0.1 eV, or by 0.3 for an early metal's d and 0.7 for a metal's p."}, "notes": ["Our DFT code projects the states on free atoms' orbitals, made orthogonal by Löwdin's method, and our own script averages over energy, so counts and shares are approximate.", "A shell's centre is the mean energy of the middle 80% of its filled states, over all its element's atoms, and its marks are the means around their 10% and 90% points. Its count includes its share of the bonds, so a formally empty shell has one too.", "Energies are from the Fermi level, and states are counted down to −12 eV, or −17 for Ge 4s, Ge 4p and P 3p. A shell may have gaps between its marks, so its centre is a mean and needn't be a level. Weight in a distant band can pull a mark far out, and the centre too.", "Densities of states are of both spins, and are converged to about 5%, except beside narrow peaks and in dips. Those at the Fermi level are averaged over about 0.1 eV, so beside a steep edge they take in its tail.", "The rest of the states lies in shells that aren't named, such as most elements' outer s, or in no orbital, as between the atoms. Most metals' empty p shells aren't projected on, so their neighbours' counts and shares take in part of that weight."], "values": {"filled_shells": {"Ni 3d": {"electrons_per_atom": 8.8, "centre_eV": -2.39, "lower_mark_eV": -4.6, "upper_mark_eV": -0.9}, "Ge 4s": {"electrons_per_atom": 1.6, "centre_eV": -9.38, "lower_mark_eV": -10.9, "upper_mark_eV": -3.8}, "Ge 4p": {"electrons_per_atom": 3.0, "centre_eV": -4.26, "lower_mark_eV": -7.5, "upper_mark_eV": -1.2}, "P 3p": {"electrons_per_atom": 3.7, "centre_eV": -5.36, "lower_mark_eV": -7.5, "upper_mark_eV": -1.7}}, "states_at_the_fermi_level_per_eV_per_atom": 0.59, "mean_states_per_eV_per_atom_in_ranges_from_the_fermi_level": {"−1.5 to 0 eV": 1.07, "−0.3 to 0 eV": 0.65, "0 to 0.3 eV": 0.48, "0 to 1.5 eV": 0.38}, "shares_at_the_fermi_level_percent": {"Ni 3d": 66, "P 3p": 15, "Ge 4p": 10, "Ge 4s": 1, "the rest": 8}, "states_at_the_fermi_level_per_eV_per_atom_of_its_element": {"Ni 3d": 0.62, "Ge 4s": 0.054, "Ge 4p": 0.47, "P 3p": 0.35}}, "structure": {"cell": {"a": 3.474, "b": 5.047, "c": 10.778}, "sites": [["Ni", "2a", 0, 0, 0], ["Ni", "8l", 0, 0.2515, 0.3701], ["Ge", "2d", 0.5, 0, 0.5], ["P", "4i", 0, 0, 0.2052]], "relaxed_in": "r²SCAN", "starting_structure": "a calculated one from the Alexandria database"}, "ground_state": {"method": "r²SCAN", "program": "our DFT code", "energy_above_hull_meV_per_atom": 68, "magnetic_order": "none"}, "notes_on_the_results": {"notes": ["Within 1.5 eV of the Fermi level the density of states, per eV and atom and averaged over about 0.1 eV, is highest (2.41) at −1.35 eV. Within 1.5 eV of the Fermi level it is lowest (0.30) at the upper end of that range."]}, "run_times": {"this_property": ["Our DFT code, r²SCAN single point with density of states (8 atoms, 11×11×11 k-mesh, 20×20×20 k-mesh for the density of states): 29 s on 16 vCPUs (AMD EPYC)."]}}